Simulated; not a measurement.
{"formula": "Bi5Al2O12", "space_group": "C2/m", "property": "orbital make-up of the electronic states", "method": {"name": "r²SCAN, with Löwdin's projections of the states", "program": "our DFT code", "known_error": "In our tests on 61 crystals, our DFT code and VASP agreed within 0.05 eV on a centre and 1 point on a share nine times in ten, but another choice of orbitals often changes a share by 10 to 60% of itself, and typically moves a centre by 0.1 eV, or by 0.3 for an early metal's d and 0.7 for a metal's p."}, "notes": ["Our DFT code projects the states on free atoms' orbitals, made orthogonal by Löwdin's method, and our own script averages over energy, so counts and shares are approximate.", "A shell's centre is the mean energy of the middle 80% of its filled states, over all its element's atoms, and its marks are the means around their 10% and 90% points. Its count includes its share of the bonds, so a formally empty shell has one too.", "What a shell has below the lowest energy that is counted, as in the 2s bands of N, O and F, is left out, so its count can be short.", "Energies are from the Fermi level, and states are counted down to −12 eV, or −17 for Bi 6s. A shell may have gaps between its marks, so its centre is a mean and needn't be a level. Weight in a distant band can pull a mark far out, and the centre too.", "Densities of states are of both spins, and are converged to about 5%, except beside narrow peaks and in dips. Those at the Fermi level are averaged over about 0.1 eV, so beside a steep edge they take in its tail.", "The rest of the states lies in shells that aren't named, such as most elements' outer s, or in no orbital, as between the atoms.", "These states are calculated without spin–orbit coupling, which would split Bi 6p.", "The remaining notes are on the crystal's structure and ground state.", "Without a U, r²SCAN can turn an insulating oxide or halide with moments into a metal.", "r²SCAN can give a metal moments that are too large, or that the real one lacks, and can choose the wrong order."], "caution": "The crystal's structure or ground state is in some doubt; see the notes after the results.", "values": {"filled_shells": {"Bi 6s": {"electrons_per_atom": 1.6, "centre_eV": -8.52, "lower_mark_eV": -10.5, "upper_mark_eV": -0.8}, "Bi 6p": {"electrons_per_atom": 1.3, "centre_eV": -4.25, "lower_mark_eV": -5.7, "upper_mark_eV": -2.2}, "Al 3p": {"electrons_per_atom": 0.6, "centre_eV": -4.05, "lower_mark_eV": -5.8, "upper_mark_eV": -2.3}, "O 2p": {"electrons_per_atom": 5.0, "centre_eV": -2.93, "lower_mark_eV": -6.0, "upper_mark_eV": -1.0}}, "states_at_the_fermi_level_per_eV_per_atom": 0.3, "mean_states_per_eV_per_atom_in_ranges_from_the_fermi_level": {"−1.5 to 0 eV": 0.46, "−0.3 to 0 eV": 0.42, "0 to 0.3 eV": 0.17, "0 to 1.5 eV": 0.049}, "shares_at_the_fermi_level_percent": {"O 2p": 75, "Bi 6s": 20, "Bi 6p": 3, "the rest": 2}, "states_at_the_fermi_level_per_eV_per_atom_of_its_element": {"Bi 6s": 0.23, "Bi 6p": 0.036, "Al 3p": 0.007, "O 2p": 0.36}}, "structure": {"cell": {"a": 12.463, "b": 5.971, "c": 7.015, "beta": 106.53}, "sites": [["Bi", "2a", 0, 0, 0], ["Bi", "4i", 0.3134, 0, 0.6581], ["Bi", "4i", 0.3224, 0, 0.152], ["Al", "4h", 0, 0.2347, 0.5], ["O", "4i", 0.0016, 0, 0.6838], ["O", "4i", 0.4999, 0, 0.679], ["O", "8j", 0.1298, 0.2386, 0.0667], ["O", "8j", 0.158, 0.2667, 0.5791]], "relaxed_in": "r²SCAN", "starting_structure": "a calculated one from the Alexandria database"}, "ground_state": {"method": "r²SCAN", "program": "our DFT code", "energy_above_hull_meV_per_atom": 76, "magnetic_order": "ferromagnetic", "kind_of_order_is_decided_in_this_method": false}, "notes_on_the_results": {"notes": ["Within 1.5 eV of the Fermi level the density of states, per eV and atom and averaged over about 0.1 eV, is highest (0.78) at −1.35 eV. Unaveraged, it is under 0.002, as in a gap or a very light band, from about +0.22 to +1.27 eV.", "The remaining notes are on the crystal's structure and ground state.", "The magnetic order is undecided, since no order with opposed spins was tried.", "By the formula's charges, its Bi has a partly filled s shell, so in the real crystal those ions may split into two valences, and have no moments. In our tests the lowest forms of BaBiO₃, SrBiO₃ and BiO₂ had two Bi sites and no moments."]}, "run_times": {"this_property": ["Our DFT code, r²SCAN single point with density of states (19 atoms, 294 k-points, 1,440-point k-mesh for the density of states, spin-polarised): 2.5 min on 16 vCPUs (AMD EPYC)."]}}